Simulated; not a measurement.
{"formula": "Sc5SbSe4", "space_group": "Immm", "property": "plasma frequency and Fermi velocity", "method": {"name": "r²SCAN", "program": "The DFT code and BoltzTraP2 26.3.1", "known_error": "In our tests on 28 metals, its plasma frequencies missed the measured ones by 13% in the median and were mostly too high, most of all in the magnets Fe and FeSn, at 1.7 and 2.6 times the measured."}, "notes": ["BoltzTraP2 interpolated the bands from 2886 irreducible k-points. The sums over the Fermi surface are at 300 K, without spin–orbit coupling. The plasma frequency is Drude's, unscreened. All electrons are taken to have one mean free path λ, which isn't calculated. Correlations that make electrons heavier are left out."], "values": {"plasma_frequency_eV": 4.59, "rms_fermi_velocity_1e5_m_per_s": 5.53, "resistivity_times_mean_free_path_1e-16_ohm_m2": 13.6, "lowest_plasma_frequency_eV": 3.96, "highest_plasma_frequency_eV": 5.16, "resistivity_times_mean_free_path_along_best_axis_1e-16_ohm_m2": 11.2, "resistivity_times_mean_free_path_along_worst_axis_1e-16_ohm_m2": 17.4}, "structure": {"cell": {"a": 3.924, "b": 5.564, "c": 19.598}, "sites": [["Sc", "2a", 0, 0, 0], ["Sc", "4i", 0, 0, 0.1993], ["Sc", "4i", 0, 0, 0.3931], ["Sb", "2d", 0.5, 0, 0.5], ["Se", "4j", 0.5, 0, 0.101], ["Se", "4j", 0.5, 0, 0.2967]], "relaxed_in": "r²SCAN", "starting_structure": "a calculated one from the Alexandria database"}, "ground_state": {"method": "r²SCAN", "program": "dft", "energy_above_hull_meV_per_atom": 44, "magnetic_order": "none"}, "notes_on_the_results": {"notes": ["The plasma frequency is 5.16 eV along b, 4.57 along a and 3.96 along c, with a root mean square of 4.59.", "The resistivity times λ is 11.2 × 10⁻¹⁶ Ω m² along b, 13.6 along a and 17.4 along c, with a harmonic mean of 13.6."]}, "run_times": {"this_property": ["r²SCAN single point with band energies, 10 runs (10 atoms, 240 k-points): from 7 s (bands at 65 k-points) to 40 s (bands at 1,443 k-points) on 16 vCPUs (AMD EPYC), summing to 3.5 min.", "BoltzTraP2, band interpolation and Boltzmann transport, 5 runs (10 atoms, 8 bands): from 7 s (65 irreducible k-points) to 66 s (2,886 irreducible k-points) on 4 vCPUs (AMD EPYC), summing to 99 s.", "Together these used 63 vCPU-minutes."]}}